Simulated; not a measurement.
{"formula": "CaCe2RhPt2Pb3", "space_group": "Amm2", "property": "plasma frequency and Fermi velocity", "method": {"name": "r²SCAN", "program": "The DFT code and BoltzTraP2 26.3.1", "known_error": "In our tests on 28 metals, its plasma frequencies missed the measured ones by 13% in the median and were mostly too high, most of all in the magnets Fe and FeSn, at 1.7 and 2.6 times the measured."}, "notes": ["BoltzTraP2 interpolated the bands from 1575 irreducible k-points. The sums over the Fermi surface are at 300 K, without spin–orbit coupling. The plasma frequency is Drude's, unscreened. All electrons are taken to have one mean free path λ, which isn't calculated. Correlations that make electrons heavier are left out.", "These are the figures of the magnetic order that is given, and can change much with that order.", "Where Ce's 4f states lie at the Fermi level, their correlation can make the real velocity and plasma frequency far lower.", "The remaining notes are on the crystal's structure and ground state.", "r²SCAN leaves the 4f electron of trivalent Ce at the Fermi level, which can make an insulator a metal. A partly filled 4f shell has several states in r²SCAN, and a calculation can end in one that is up to 0.1 eV per atom above the lowest.", "r²SCAN can give a metal moments that are too large, or that the real one lacks, and can choose the wrong order."], "caution": "The crystal's structure or ground state is in some doubt; see the notes after the results.", "structure": {"cell": {"a": 3.965, "b": 13.637, "c": 7.832}, "sites": [["Ca", "2a", 0, 0, 0], ["Ce", "4d", 0, 0.2057, 0.3884], ["Rh", "2a", 0, 0, 0.5853], ["Pt", "4e", 0.5, 0.1733, 0.0993], ["Pb", "2b", 0.5, 0, 0.3278], ["Pb", "4e", 0.5, 0.1237, 0.7257]], "relaxed_in": "r²SCAN", "starting_structure": "a calculated one from the Open Quantum Materials Database"}, "values": {"plasma_frequency_eV": 2.16, "rms_fermi_velocity_1e5_m_per_s": 2.36, "resistivity_times_mean_free_path_1e-16_ohm_m2": 31.7, "lowest_plasma_frequency_eV": 1.21, "highest_plasma_frequency_eV": 3.01, "resistivity_times_mean_free_path_along_best_axis_1e-16_ohm_m2": 17.1, "resistivity_times_mean_free_path_along_worst_axis_1e-16_ohm_m2": 88.0}, "ground_state": {"method": "r²SCAN", "program": "dft", "energy_above_hull_meV_per_atom": 0, "magnetic_order": "antiferromagnetic", "kind_of_order_is_decided_in_this_method": false}, "notes_on_the_results": {"notes": ["The plasma frequency is 3.01 eV along a, 1.87 along c and 1.21 along b, with a root mean square of 2.16. On their own k-mesh, these sums have 0.75 states per eV and atom at the Fermi level.", "The resistivity times λ is 17.1 × 10⁻¹⁶ Ω m² along a, 40.4 along c and 88.0 along b, with a harmonic mean of 31.7.", "The remaining notes are on the crystal's structure and ground state.", "The magnetic order is undecided, since the lowest states are too close to rank with confidence."]}, "run_times": {"this_property": ["r²SCAN single point with band energies, 13 runs (18 atoms, 240 k-points, spin-polarised): from 2.5 min (bands at 42 k-points) to 21 min (bands at 394 k-points) on 16 vCPUs, summing to 2.6 h.", "BoltzTraP2, band interpolation and Boltzmann transport, 5 runs (18 atoms, 24 bands): from 2 s (42 irreducible k-points) to 19 s (1,575 irreducible k-points) on 4 vCPUs, summing to 39 s.", "Together these used 41 vCPU-hours."]}}